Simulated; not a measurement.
{"formula": "Sc6CoAl2", "space_group": "P-62m", "property": "electric field gradients and quadrupole couplings", "method": {"name": "r²SCAN", "program": "dft", "known_error": "In our tests on 74 crystals, none a known magnet or with a U, 83 quadrupole couplings lay typically 10% from the measured ones, but small ones can be far off, and in four salts with nearly degenerate d orbitals Fe's Mössbauer splittings were mostly 1.6 to 3 times too large."}, "notes": ["The gradients are for atoms at rest. Vzz is the tensor's principal value of largest size. A coupling is the size of eQVzz/h, for the isotope's tabulated quadrupole moment Q (Stone, IAEA, INDC(NDS)-0833, 2021). A site's number counts its element's sites in the structure's order.", "The gradients are those of the magnetic state, whose order, uneven filling of the orbitals or slight distortion can give a site a gradient or an asymmetry that the structure's symmetry forbids. Where it makes a site's atoms differ, the largest is given. An NQR line leaves out the hyperfine field of that order, which would split it.", "The remaining notes are on the crystal's structure and ground state.", "r²SCAN puts the magnetic metals Cr, Fe and Co too low in energy beside many of their compounds, so one that has been made can seem unstable, most of all where that element is among its competing phases.", "r²SCAN can give a metal moments that are too large, or that the real one lacks, and can choose the wrong order."], "caution": "Some of these results are doubtful; see the notes after them.", "structure": {"cell": {"a": 8.013, "c": 3.393}, "sites": [["Sc", "3f", 0.394, 0, 0], ["Sc", "3g", 0.753, 0, 0.5], ["Co", "1a", 0, 0, 0], ["Al", "2d", "1/3", "2/3", 0.5]], "relaxed_in": "r²SCAN", "starting_structure": "a calculated one from the Open Quantum Materials Database"}, "values": {"sites": {"Sc1": {"Vzz_1e21_V_per_m2": -2.26, "asymmetry": 0.28, "isotope": "45Sc", "quadrupole_coupling_size_MHz": 12.0, "highest_NQR_line_MHz": 2.56}, "Sc2": {"Vzz_1e21_V_per_m2": 1.12, "asymmetry": 0.98, "isotope": "45Sc", "quadrupole_coupling_size_MHz": 5.93, "highest_NQR_line_MHz": 1.14}, "Co": {"Vzz_1e21_V_per_m2": 9.11, "asymmetry": 0.0, "isotope": "59Co", "quadrupole_coupling_size_MHz": 92.5, "highest_NQR_line_MHz": 19.8}, "Al": {"Vzz_1e21_V_per_m2": 3.4, "asymmetry": 0.0, "Vzz_axis": "along c", "isotope": "27Al", "quadrupole_coupling_size_MHz": 12.1, "highest_NQR_line_MHz": 3.62}}}, "ground_state": {"method": "r²SCAN", "program": "dft", "energy_above_hull_meV_per_atom": 37, "magnetic_order": "ferromagnetic"}, "notes_on_the_results": {"notes": ["At Sc1, Sc2 and Co, a coarser mesh of k-points may change the gradient by up to a quarter, or by 0.04 × 10²¹ V/m² where it is small.", "Where the asymmetry is near 1, Vzz's sign and axis say little."]}, "run_times": {"this_property": ["r²SCAN single point with electric field gradients, 6 runs (9 atoms, spin-polarised): from 65 s (1,216 k-points) to 7.8 min (2,400 k-points) on 16 vCPUs (AMD EPYC), summing to 19 min.", "r²SCAN single point (9 atoms, 540 k-points, spin-polarised): 2.0 min on 4 vCPUs (AMD EPYC).", "Together these used 5.3 vCPU-hours."]}}